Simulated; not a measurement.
{"formula": "SrTcH9", "space_group": "P6_3/mmc", "property": "relaxed structure and formation energy", "method": {"name": "r²SCAN", "program": "dft", "known_error": "On compounds other than oxides and halides in our tests, it missed measured formation enthalpies by 0.06 eV per atom and volumes by 1.6% on average. Its competing phases and elements may have used any of our builds. Put on one zero, their energies agreed within 0.13 meV per atom in nine of ten, but about one magnetic run in fifty ended in another state."}, "notes": ["A learned potential took the relaxation's first steps, and DFT finished it. No distortion of lower symmetry was looked for, except any that an order of spins or orbitals brings, so the crystal may be unstable against one.", "The hull is built from a list of measured and predicted phases of these elements, in the same method. Most of those were relaxed by a learned potential and then loosely by DFT, which in a few left the potential's cell as it was.", "In our tests the cohesive energies of 22 transition metals missed by 0.4 eV per atom on average, and a compound carries its elements' errors in proportion.", "The density takes Tc's mass number as 98.", "The formation energy leaves out zero-point energy, which matters with so much hydrogen.", "A label such as H1 counts that element's sites, in the structure's order.", "The formation energy is relative to fcc Sr (ferromagnetic in r²SCAN, unlike the real metal; the moments lower that metal by about 8 meV per Sr atom), hcp Tc and H₂ molecules.", "Our list of phases has no other structure of this formula, so none was compared.", "Technetium has no stable isotope, so this crystal is radioactive.", "The gap in r²SCAN is typically 20 to 30% too narrow, by our tests."], "structure": {"cell": {"a": 5.008, "c": 9.181}, "sites": [["Sr", "2a", 0, 0, 0], ["Tc", "2c", "1/3", "2/3", 0.25], ["H", "6h", 0.1447, 0.2894, 0.25], ["H", "12k", 0.4711, 0.9422, 0.1213]], "relaxed_in": "r²SCAN", "before_relaxation": {"source": "a guess, made by putting other elements into another crystal's structure, and relaxing or resizing it with learned potentials", "space_group": "P6_3/mmc", "cell": {"a": 4.904, "c": 9.268}, "sites": [["Sr", "2a", 0, 0, 0], ["Tc", "2c", "1/3", "2/3", 0.25], ["H", "6h", 0.1405, 0.281, 0.25], ["H", "12k", 0.4758, 0.9516, 0.1237]]}}, "values": {"formation_energy_eV_per_atom": -0.274, "energy_above_hull_meV_per_atom": 0, "cohesive_energy_eV_per_atom": 2.92, "band_gap_eV": 3.63, "gap_is_direct": true, "least_direct_gap_eV": 3.63, "density_g_per_cm3": 3.24, "volume_Å3_per_atom": 9.06, "magnetic_order": "none", "dimensions_of_bonding": 3, "is_polar": false, "nearest_neighbours_Å": {"Tc–H": 1.64, "Sr–H": 2.62}, "neighbours": {"Sr": "18 H (6 at 2.62 and 12 at 2.75 Å)", "Tc": "9 H (3 at 1.64 and 6 at 1.68 Å) [TcH₉ tricapped trigonal prism]", "H1": "1 Tc at 1.64 Å and 2 Sr at 2.62 Å", "H2": "1 Tc at 1.68 Å and 2 Sr at 2.75 Å"}, "shortest_distances_of_other_pairs_Å": {"Sr–Tc": 3.69}, "lowest_mixture_of_other_formulas": [{"formula": "H2", "share_of_atoms": 0.511}, {"formula": "Sr2TcH6", "space_group": "Fm-3m", "share_of_atoms": 0.409, "formation_energy_eV_per_atom": -0.508, "structure_is_by_analogy": true}, {"formula": "Tc4H3", "space_group": "P2/m", "share_of_atoms": 0.08, "formation_energy_eV_per_atom": -0.088, "structure_is_from": "our own calculations"}]}, "notes_on_the_results": {"notes": ["Through its 18 H, Sr shares faces with 2 Sr and 6 Tc, and edges with 6 Sr. Through its 9 H, Tc shares faces with 6 Sr.", "The relaxed crystal is itself among the listed phases, one built by analogy with a form of BaReH₉.", "No moments survive from a start with parallel spins.", "The band gap is direct, at Γ."]}, "run_times": {"relaxation_and_ground_state": ["The learned potential PET-MAD, first guess at the structure, which DFT may not use (22 atoms): 11 s on 4 vCPUs (AMD EPYC).", "r²SCAN single point, 2 runs (22 atoms): 7 s (75 k-points, spin-polarised) and 8 s (256 k-points) on 4 vCPUs (AMD EPYC).", "r²SCAN relaxation (22 atoms, 75 k-points, 7 steps): 11 s on 4 vCPUs (AMD EPYC).", "r²SCAN single point with band energies (22 atoms, 75 k-points, bands at 48 k-points): 6 s on 16 vCPUs (Intel Xeon).", "r²SCAN single point with band energies (22 atoms, 75 k-points, bands at 3 k-points): 5 s on 4 vCPUs (AMD EPYC).", "Together these used 4.4 vCPU-minutes."]}}